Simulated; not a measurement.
{"material": "amorphous SiO₂/largely crystalline HfO₂ with an oxide layer of 75% Tb and 25% Mg", "family": "dipole layers between amorphous silica and largely crystalline hafnia", "design": {"dopant": "Tb", "codopant": "Mg", "share": 25}, "added_cations_1e14_per_cm2": {"Mg": 1.81, "Tb": 5.44}, "method": "Learned potentials made this structure. NEP89 quenched the two films, and PET-MAD relaxed them, and then, with every mass set to 25 u, melted the middle of the stack at 5000 K, held it at 3200 K for 4.5 ps, cooled it to 1400 K in 9 ps and then to 100 K, and relaxed it. r²SCAN in our DFT code at 500 eV (PAW, Γ point, dipole correction) then relaxed it for up to 12 steps, towards 0.12 eV/Å. Atoms tagged 0 stayed where the potentials put them, and those tagged 2 moved as one body. The undoped stacks' and crystalline oxides' values were calculated beforehand in our DFT code, with the same PAW files. A threshold shift is the vacuum step of a blank, which is the same stack with a layer of HfO₂, less this stack's. The learned potential is poor for open 4f shells, so it melted Y in place of Tb, and only the DFT relaxation tells the two apart. There Tb is trivalent, with its 4f electrons held in the core, so their levels are left out of the gap.", "check_against_measurements": "This method missed its check: for six elements, differences between mean shifts were 0.32 V off, where 0.25 was allowed and predicting no change gives 0.44. That supports a large change's direction, and not its size. The other quantities are unchecked. No measured shift was compared for Tb.", "limits": "There is no silicon channel, gate metal or fixed charge, and the layer was put at the interface by hand. The potentials have no explicit long-range electrostatics. PET-MAD's energies favour large dipoles more than r²SCAN's do, so it probably exaggerates differences between layers. The slab's free faces can set its gap. The melt's height is fixed by an assumed volume for each oxide, which the added thickness mostly repeats.", "note": "This is one small glass. Its step scatters from glass to glass by 0.6 to 1.2 V, depending on the layer, so only the mean of many is a prediction. A state's shares are as our DFT code divides it among the atoms, and another division would give other shares.", "caution": "Some of these results are doubtful; see the notes after them.", "zero_of_the_shifts": "The blank only adds HfO₂ to HfO₂, which should shift nothing, yet its vacuum step lies 0.26 ± 0.05 V from that of the stack with no layer, for an unknown cause. So the zero of these shifts is unsure by about that much, and those from the blank were mostly more negative than the measured ones.", "threshold_shift_of_all_cells_V": {"mean": -0.389, "standard_error": 0.071, "cells": 128, "mean_from_the_stack_with_no_layer": -0.124}, "r2SCAN": {"vacuum_step_hafnia_less_silica_eV": -1.161, "slab_gap_eV": 4.096, "highest_filled_state_shares": {"Si": 0.02, "O": 0.95, "Hf": 0.0, "Tb": 0.03, "Mg": 0.0}, "lowest_empty_state_shares": {"Si": 0.0, "O": 0.39, "Hf": 0.61, "Tb": 0.0, "Mg": 0.0}, "threshold_shift_V": -0.212, "largest_force_left_eV_per_angstrom": 0.103, "dopants": {"Mg": {"effective_coordination_number": 4.09, "oxygen_bond_angstrom": 1.992, "share_of_its_oxygens_on_Si": 0.5, "share_of_its_oxygens_on_Hf": 0.5}, "Tb": {"effective_coordination_number": 4.89, "oxygen_bond_angstrom": 2.229, "share_of_its_oxygens_on_Si": 0.54, "share_of_its_oxygens_on_Hf": 0.58}}, "Si_O_Si_bridges": 41, "oxygens_on_one_Si": 14, "O_O_bonds": 0}, "structure_from_the_learned_potentials": {"cell_angstrom": [10.5, 10.5, 29.0], "elements": "Si Si Si O Si O Si O O O O Si Si Si Si O O Si O Si Si O O Si O Si O O Si O O Si O Si O Si Si O Si Si Si O O O O O O O O Si O O O O Si O O O O O O O O O O O O O O O O O O Hf Hf O O O O O O O O O Hf O O O O O O O O Hf O O O Hf O Hf O O Hf O Hf Hf Hf O O O Hf O O Hf Hf O O Hf O O Hf Hf O O O Hf Hf O O Hf Hf O Hf O O O O Hf Hf O O Hf O O O O Tb O O O O Tb Tb Mg O O Tb O O O Tb Tb Mg", "tags": "1011110001110111010111011010011010000100011100000101010010010000010101112111121121112221222121112212112211222222221122221121211112112121121212211111111111111111111", "positions_angstrom": [[3.122, 5.266, 11.195], [4.583, 10.281, 6.217], [5.898, 5.784, 11.167], [0.729, 0.446, 11.352], [0.364, 10.425, 15.214], [8.437, 3.873, 10.144], [7.96, 3.932, 8.603], [3.571, 0.845, 5.459], [2.392, 4.998, 7.721], [7.158, 8.956, 16.397], [5.844, 6.724, 9.819], [8.221, 7.589, 12.064], [2.43, 1.911, 5.976], [7.085, 2.32, 13.703], [4.873, 2.992, 10.569], [2.903, 0.439, 9.805], [4.439, 0.126, 7.82], [0.675, 4.035, 12.65], [9.932, 1.533, 7.476], [8.883, 2.569, 10.989], [1.753, 10.048, 10.613], [4.444, 5.904, 11.973], [4.771, 2.489, 8.998], [2.707, 9.266, 13.497], [5.937, 4.208, 10.749], [3.667, 1.329, 8.622], [3.046, 6.209, 9.885], [2.744, 3.464, 5.548], [8.448, 7.494, 6.774], [10.146, 4.876, 13.548], [2.388, 7.891, 14.273], [3.612, 7.319, 6.504], [1.706, 5.152, 12.008], [7.721, 10.218, 6.036], [0.664, 5.128, 5.856], [2.115, 6.365, 8.553], [6.062, 6.389, 8.243], [10.354, 2.995, 11.634], [2.249, 4.91, 6.096], [8.604, 1.15, 8.329], [9.87, 1.815, 5.872], [3.433, 3.692, 10.921], [0.888, 8.95, 9.715], [9.202, 7.674, 10.732], [9.361, 3.34, 5.534], [0.924, 1.578, 5.407], [7.606, 2.42, 8.144], [9.434, 7.773, 8.052], [8.337, 8.736, 5.734], [10.252, 7.769, 9.468], [4.711, 6.505, 7.383], [5.149, 1.662, 11.389], [7.852, 10.403, 7.648], [5.761, 3.23, 13.748], [9.651, 4.77, 6.278], [9.295, 4.494, 7.851], [0.645, 6.432, 9.235], [6.132, 10.405, 5.69], [3.072, 6.178, 5.448], [7.204, 8.871, 12.302], [4.128, 8.732, 5.918], [7.008, 7.414, 7.468], [8.808, 6.131, 5.944], [6.715, 4.896, 8.232], [2.352, 7.602, 7.514], [9.739, 0.151, 14.073], [8.712, 0.802, 5.292], [2.651, 9.259, 11.85], [2.51, 1.845, 7.603], [8.913, 1.261, 9.951], [7.213, 6.278, 11.967], [7.907, 2.285, 12.23], [8.629, 1.714, 23.634], [3.078, 7.043, 19.61], [8.598, 10.454, 19.602], [4.886, 0.025, 17.91], [1.7, 3.639, 17.926], [8.599, 3.465, 21.68], [4.459, 8.562, 16.161], [1.867, 6.993, 17.484], [0.944, 8.7, 23.708], [4.509, 8.716, 20.02], [6.866, 3.899, 18.692], [4.146, 9.887, 13.904], [4.753, 5.202, 22.164], [8.632, 8.706, 23.644], [8.596, 10.454, 21.688], [2.456, 5.421, 15.01], [5.873, 3.456, 21.868], [3.383, 1.707, 23.646], [8.602, 6.964, 21.678], [4.607, 1.628, 20.092], [0.629, 6.959, 21.878], [3.026, 3.506, 19.523], [1.325, 2.947, 13.68], [9.662, 3.417, 17.863], [3.384, 8.698, 23.634], [7.343, 6.956, 23.26], [1.877, 5.39, 19.691], [10.009, 5.21, 22.165], [4.866, 5.358, 16.167], [3.99, 1.815, 15.777], [7.337, 3.46, 23.26], [3.35, 6.936, 21.686], [8.46, 7.143, 19.546], [3.415, 10.475, 19.528], [10.009, 8.705, 22.177], [3.343, 10.459, 21.689], [3.344, 3.447, 21.68], [3.382, 5.193, 23.64], [10.009, 1.708, 22.172], [0.942, 1.708, 23.702], [0.939, 5.208, 23.698], [7.34, 10.458, 23.268], [5.917, 8.542, 17.804], [1.763, 10.426, 14.276], [0.621, 3.458, 21.882], [2.094, 10.454, 23.278], [6.193, 8.703, 23.692], [0.622, 10.455, 21.894], [8.512, 3.262, 19.501], [5.462, 5.16, 18.143], [6.188, 5.207, 23.689], [4.375, 3.413, 18.078], [8.629, 5.214, 23.631], [3.398, 6.802, 16.09], [3.723, 10.479, 16.159], [2.168, 1.628, 19.666], [7.461, 1.467, 19.071], [2.092, 6.95, 23.271], [0.59, 8.707, 18.084], [2.238, 10.316, 17.542], [4.752, 1.707, 22.17], [9.8, 8.688, 20.075], [6.19, 1.713, 23.693], [9.822, 1.704, 20.069], [6.903, 6.66, 18.351], [4.76, 8.702, 22.167], [0.4, 5.209, 18.143], [5.868, 10.457, 21.884], [9.898, 10.334, 18.098], [2.093, 3.454, 23.269], [5.875, 6.952, 21.869], [4.474, 5.239, 19.992], [4.367, 6.977, 18.055], [0.434, 1.348, 15.976], [0.428, 6.662, 14.576], [9.847, 7.113, 18.129], [8.15, 2.726, 14.836], [10.387, 5.39, 16.209], [9.091, 7.624, 13.453], [10.019, 3.404, 15.406], [7.972, 9.428, 14.477], [5.694, 1.986, 18.511], [6.712, 0.69, 13.853], [1.972, 8.761, 19.581], [5.51, 10.333, 12.27], [0.212, 8.971, 15.93], [7.306, 8.941, 19.326], [9.464, 5.199, 19.859], [3.992, 3.722, 14.884], [0.674, 1.67, 18.146], [0.523, 1.292, 12.938]]}, "structure_after_r2SCAN": {"cell_angstrom": [10.5, 10.5, 29.0], "elements": "Si Si Si O Si O Si O O O O Si Si Si Si O O Si O Si Si O O Si O Si O O Si O O Si O Si O Si Si O Si Si Si O O O O O O O O Si O O O O Si O O O O O O O O O O O O O O O O O O Hf Hf O O O O O O O O O Hf O O O O O O O O Hf O O O Hf O Hf O O Hf O Hf Hf Hf O O O Hf O O Hf Hf O O Hf O O Hf Hf O O O Hf Hf O O Hf Hf O Hf O O O O Hf Hf O O Hf O O O O Tb O O O O Tb Tb Mg O O Tb O O O Tb Tb Mg", "tags": "1011110001110111010111011010011010000100011100000101010010010000010101112111121121112221222121112212112211222222221122221121211112112121121212211111111111111111111", "positions_angstrom": [[3.172, 5.332, 11.156], [4.583, 10.281, 6.217], [5.943, 5.796, 11.154], [0.714, 0.39, 11.234], [0.493, 10.46, 14.99], [8.454, 3.878, 10.135], [7.96, 3.932, 8.603], [3.571, 0.845, 5.459], [2.392, 4.998, 7.721], [7.353, 9.057, 16.297], [5.88, 6.749, 9.815], [8.289, 7.561, 12.017], [2.43, 1.911, 5.976], [7.146, 2.339, 13.657], [4.888, 3.026, 10.551], [2.92, 0.439, 9.786], [4.439, 0.126, 7.82], [0.765, 4.073, 12.506], [9.932, 1.533, 7.476], [8.963, 2.582, 10.954], [1.754, 10.007, 10.507], [4.49, 5.944, 11.954], [4.771, 2.489, 8.998], [2.8, 9.247, 13.292], [5.959, 4.235, 10.709], [3.667, 1.329, 8.622], [3.102, 6.263, 9.842], [2.744, 3.464, 5.548], [8.448, 7.494, 6.774], [10.187, 4.843, 13.401], [2.522, 7.906, 14.123], [3.612, 7.319, 6.504], [1.734, 5.274, 11.918], [7.721, 10.218, 6.036], [0.664, 5.128, 5.856], [2.115, 6.365, 8.553], [6.062, 6.389, 8.243], [10.481, 3.006, 11.484], [2.249, 4.91, 6.096], [8.604, 1.15, 8.329], [9.87, 1.815, 5.872], [3.456, 3.746, 10.913], [0.907, 8.925, 9.589], [9.253, 7.626, 10.69], [9.361, 3.34, 5.534], [0.924, 1.578, 5.407], [7.606, 2.42, 8.144], [9.434, 7.773, 8.052], [8.337, 8.736, 5.734], [10.278, 7.743, 9.431], [4.711, 6.505, 7.383], [5.183, 1.71, 11.371], [7.852, 10.403, 7.648], [5.844, 3.271, 13.597], [9.651, 4.77, 6.278], [9.295, 4.494, 7.851], [0.652, 6.391, 9.229], [6.132, 10.405, 5.69], [3.072, 6.178, 5.448], [7.325, 8.87, 12.21], [4.128, 8.732, 5.918], [7.008, 7.414, 7.468], [8.808, 6.131, 5.944], [6.715, 4.896, 8.232], [2.352, 7.602, 7.514], [9.861, 0.256, 13.874], [8.712, 0.802, 5.292], [2.635, 9.156, 11.679], [2.51, 1.845, 7.603], [8.914, 1.256, 9.943], [7.262, 6.267, 11.952], [8.057, 2.329, 12.244], [8.834, 1.736, 23.319], [3.251, 7.059, 19.315], [8.758, 10.476, 19.292], [5.039, 0.054, 17.626], [1.898, 3.672, 17.651], [8.804, 3.487, 21.364], [4.679, 8.566, 15.901], [2.02, 7.035, 17.227], [1.15, 8.722, 23.392], [4.726, 8.731, 19.682], [7.071, 3.931, 18.346], [4.243, 9.864, 13.662], [4.958, 5.225, 21.848], [8.838, 8.729, 23.328], [8.801, 10.476, 21.372], [2.529, 5.453, 14.822], [6.078, 3.478, 21.552], [3.588, 1.729, 23.33], [8.807, 6.987, 21.363], [4.818, 1.666, 19.772], [0.834, 6.981, 21.563], [3.249, 3.529, 19.213], [1.516, 3.008, 13.482], [9.857, 3.421, 17.612], [3.59, 8.72, 23.319], [7.548, 6.978, 22.945], [2.072, 5.408, 19.43], [10.214, 5.233, 21.85], [5.014, 5.389, 15.844], [4.105, 1.772, 15.521], [7.543, 3.482, 22.945], [3.555, 6.958, 21.37], [8.632, 7.171, 19.246], [3.602, 10.505, 19.228], [10.214, 8.728, 21.861], [3.549, 10.482, 21.374], [3.55, 3.469, 21.365], [3.588, 5.216, 23.325], [10.215, 1.73, 21.857], [1.147, 1.731, 23.387], [1.145, 5.231, 23.382], [7.546, 10.48, 22.953], [6.047, 8.556, 17.618], [1.886, 10.428, 14.048], [0.826, 3.48, 21.566], [2.299, 10.476, 22.962], [6.399, 8.726, 23.376], [0.828, 10.478, 21.579], [8.674, 3.275, 19.212], [5.653, 5.172, 17.801], [6.393, 5.229, 23.374], [4.559, 3.434, 17.724], [8.835, 5.237, 23.315], [3.56, 6.829, 15.821], [3.864, 10.449, 15.885], [2.383, 1.654, 19.391], [7.639, 1.496, 18.762], [2.298, 6.972, 22.955], [0.755, 8.732, 17.845], [2.388, 10.3, 17.278], [4.958, 1.73, 21.854], [10.003, 8.718, 19.76], [6.396, 1.735, 23.378], [9.997, 1.714, 19.769], [7.061, 6.688, 18.077], [4.966, 8.724, 21.852], [0.576, 5.222, 17.903], [6.073, 10.479, 21.568], [10.056, 10.354, 17.797], [2.298, 3.476, 22.953], [6.08, 6.975, 21.554], [4.684, 5.236, 19.673], [4.52, 6.961, 17.761], [0.626, 1.387, 15.725], [0.542, 6.674, 14.415], [10.01, 7.134, 17.842], [8.116, 2.726, 14.878], [10.492, 5.382, 16.006], [9.175, 7.605, 13.38], [10.074, 3.389, 15.224], [8.147, 9.47, 14.368], [5.877, 1.99, 18.152], [6.792, 0.701, 13.751], [2.166, 8.781, 19.327], [5.676, 10.341, 12.12], [0.305, 8.998, 15.668], [7.48, 8.945, 19.118], [9.655, 5.219, 19.574], [4.02, 3.712, 14.674], [0.862, 1.686, 17.893], [0.724, 1.349, 12.767]]}, "notes_on_the_results": {"known_limit": "Where our DFT code holds a lanthanide's 4f shell in the core, it uses pslibrary's PAW files with an added f projector. That projector was set by agreement with VASP, so a repeat in VASP isn't wholly independent. "}, "run_times": ["melt and quench of 2 cells with the learned potential PET-MAD, 64 runs (163 atoms): 2,876 to 5,284 s each on 4 vCPUs (AMD EPYC, Intel Xeon).", "r²SCAN relaxation in our DFT code, 128 runs (163 atoms): 132 to 1,214 s each on 16 vCPUs (AMD EPYC, Intel Xeon).", "HSE06 single point in our DFT code, 4 runs (163 atoms): 536 to 1,090 s each on 16 vCPUs (AMD EPYC, Intel Xeon)."]}